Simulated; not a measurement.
{"formula": "C21H28N2O6", "space_group": "P1", "property": "relaxed structure and formation energy", "method": {"name": "r²SCAN+rVV10", "program": "dft", "known_error": "On molecular and organic crystals with hydrogen in our tests, none with a Hubbard U, it put 14 formation energies 0.1 eV per atom below their measured enthalpies, and made volumes 5% too small, on average. Its competing phases and elements may have used any of our builds. Put on one zero, their energies agreed within 0.13 meV per atom in nine of ten, but about one magnetic run in fifty ended in another state."}, "notes": ["The hull is built from a list of measured and predicted phases of these elements, in the same method. Most of those were relaxed by a learned potential and then loosely by DFT, which in a few left the potential's cell as it was.", "The formation energy leaves out zero-point energy, which matters with so much hydrogen.", "The cohesive energy is relative to free atoms, and not to free molecules.", "An organic compound can lie far above the hull and still keep, since its bonds change only over high barriers.", "The groups are judged by their atoms' distances, and leave out bonds to metals.", "A label such as C1 counts that element's sites, in the structure's order.", "The formation energy is relative to graphite, H₂ molecules, O₂ molecules and N₂ molecules.", "Our list of phases has no other structure of this formula, so none was compared.", "In a crystal of molecules, the gap in r²SCAN+rVV10 was typically 35 to 45% narrower than by G₀W₀ in our tests."], "structure": {"cell": {"a": 4.659, "b": 9.206, "c": 12.488, "alpha": 70.47, "beta": 79.58, "gamma": 74.14}, "sites": [["C", "1a", 0, 0, 0], ["C", "1a", 0.013, 0.5875, 0.7993], ["C", "1a", 0.0076, 0.0421, 0.2799], ["C", "1a", 0.1101, 0.8121, 0.8493], ["C", "1a", 0.1246, 0.9867, 0.8028], ["C", "1a", 0.215, 0.0364, 0.8943], ["C", "1a", 0.2854, 0.4094, 0.4813], ["C", "1a", 0.3161, 0.5638, 0.4273], ["C", "1a", 0.4141, 0.4181, 0.1478], ["C", "1a", 0.453, 0.6321, 0.4814], ["C", "1a", 0.5135, 0.3899, 0.6346], ["C", "1a", 0.5601, 0.5439, 0.5874], ["C", "1a", 0.647, 0.4339, 0.054], ["C", "1a", 0.7075, 0.6112, 0.6464], ["C", "1a", 0.7973, 0.7882, 0.1482], ["C", "1a", 0.8126, 0.0145, 0.3932], ["C", "1a", 0.8505, 0.5271, 0.7403], ["C", "1a", 0.8944, 1.0019, 0.1902], ["C", "1a", 0.9284, 0.0623, 0.4798], ["C", "1a", 0.9976, 0.7622, 0.7643], ["C", "1a", 1.0033, 0.8241, 0.0386], ["H", "1a", 0.0236, 0.1659, 0.2469], ["H", "1a", 0.1339, 0.7944, 0.6825], ["H", "1a", 0.1576, -0.004, 0.4965], ["H", "1a", 0.1814, 0.3526, 0.4404], ["H", "1a", 0.2366, 0.9701, 0.2915], ["H", "1a", 0.2333, 0.7557, 0.0556], ["H", "1a", 0.2173, 0.2473, 0.9054], ["H", "1a", 0.2309, 0.6289, 0.3453], ["H", "1a", 0.3349, 0.7393, 0.8699], ["H", "1a", 0.3285, 0.1194, 0.6673], ["H", "1a", 0.4414, 0.9661, 0.9147], ["H", "1a", 0.4816, 0.7522, 0.4415], ["H", "1a", 0.5488, 0.4556, 0.9753], ["H", "1a", 0.5792, 0.3179, 0.7185], ["H", "1a", 0.5651, 0.8515, 0.1324], ["H", "1a", 0.5822, 0.0821, 0.379], ["H", "1a", 0.7451, 0.5327, 0.0454], ["H", "1a", 0.7, 0.7372, 0.6094], ["H", "1a", 0.6636, 0.0696, 0.1721], ["H", "1a", 0.7885, 0.0427, 0.5609], ["H", "1a", 0.826, 0.3264, 0.0674], ["H", "1a", 0.7689, 0.8309, 0.7482], ["H", "1a", 0.7705, 0.069, 0.9814], ["H", "1a", 0.811, 0.6615, 0.1863], ["H", "1a", 0.8064, 0.8892, 0.4262], ["H", "1a", 0.8694, 0.4006, 0.7751], ["H", "1a", 0.9299, 0.188, 0.4478], ["H", "1a", 0.8989, 0.0583, 0.7813], ["O", "1a", 0.0877, 0.0404, 0.0879], ["O", "1a", 0.1634, 0.4941, 0.8765], ["O", "1a", 0.2132, 0.1989, 0.8479], ["O", "1a", 0.3323, 0.0057, 0.7046], ["O", "1a", 0.9077, 0.786, 0.9519], ["O", "1a", 0.8976, 0.8389, 0.2287], ["N", "1a", 0.2234, 0.4066, 0.2214], ["N", "1a", 0.3787, 0.324, 0.584]], "relaxed_in": "r²SCAN+rVV10", "before_relaxation": {"source": "a measured one from the Crystallography Open Database", "space_group": "P1", "cell": {"a": 4.802, "b": 9.332, "c": 12.64, "alpha": 70.87, "beta": 80.91, "gamma": 77.06}, "sites": [["C", "1a", 0, 0, 0], ["C", "1a", 0.0003, 0.5981, 0.7981], ["C", "1a", 0.0137, 0.0377, 0.2772], ["C", "1a", 0.0928, 0.8214, 0.8499], ["C", "1a", 0.1159, 0.9921, 0.8047], ["C", "1a", 0.2026, 0.0419, 0.8959], ["C", "1a", 0.281, 0.4121, 0.4846], ["C", "1a", 0.3148, 0.5618, 0.4332], ["C", "1a", 0.4118, 0.4199, 0.1427], ["C", "1a", 0.4537, 0.6291, 0.4865], ["C", "1a", 0.5082, 0.3941, 0.6339], ["C", "1a", 0.5572, 0.5448, 0.5892], ["C", "1a", 0.6273, 0.4328, 0.0527], ["C", "1a", 0.7034, 0.6125, 0.649], ["C", "1a", 0.803, 0.7878, 0.1438], ["C", "1a", 0.8199, 0.0156, 0.385], ["C", "1a", 0.8449, 0.5349, 0.7372], ["C", "1a", 0.9053, 0.997, 0.1876], ["C", "1a", 0.9181, 0.0677, 0.4704], ["C", "1a", 0.9817, 0.7699, 0.7653], ["C", "1a", 0.9965, 0.829, 0.0364], ["H", "1a", 0.0104, 0.1475, 0.2441], ["H", "1a", 0.1014, 0.7985, 0.6961], ["H", "1a", 0.1028, 0.0078, 0.4909], ["H", "1a", 0.1774, 0.3775, 0.4521], ["H", "1a", 0.1794, 0.9775, 0.2968], ["H", "1a", 0.1834, 0.7755, 0.0513], ["H", "1a", 0.2094, 0.2365, 0.8971], ["H", "1a", 0.2354, 0.6205, 0.3601], ["H", "1a", 0.2784, 0.7645, 0.869], ["H", "1a", 0.3324, 0.0965, 0.6801], ["H", "1a", 0.3874, 0.9865, 0.9102], ["H", "1a", 0.4954, 0.7255, 0.4471], ["H", "1a", 0.5566, 0.4216, 0.9895], ["H", "1a", 0.5614, 0.3375, 0.7091], ["H", "1a", 0.6084, 0.8435, 0.1301], ["H", "1a", 0.6454, 0.0625, 0.3811], ["H", "1a", 0.6809, 0.5322, 0.0323], ["H", "1a", 0.6974, 0.7185, 0.6171], ["H", "1a", 0.7144, 0.0455, 0.1741], ["H", "1a", 0.7829, 0.0539, 0.5359], ["H", "1a", 0.7917, 0.3535, 0.0749], ["H", "1a", 0.8004, 0.8215, 0.7531], ["H", "1a", 0.8104, 0.0505, 0.9888], ["H", "1a", 0.8204, 0.6705, 0.1791], ["H", "1a", 0.8284, 0.8965, 0.4251], ["H", "1a", 0.8534, 0.4255, 0.7681], ["H", "1a", 0.9318, 0.1748, 0.4393], ["H", "1a", 0.9374, 0.0495, 0.7868], ["O", "1a", 0.0911, 0.0379, 0.0878], ["O", "1a", 0.144, 0.5103, 0.8723], ["O", "1a", 0.1944, 0.2029, 0.8519], ["O", "1a", 0.3217, 0.0098, 0.7104], ["O", "1a", 0.8971, 0.7934, 0.9496], ["O", "1a", 0.904, 0.8373, 0.224], ["N", "1a", 0.2291, 0.4128, 0.2127], ["N", "1a", 0.3734, 0.3275, 0.5839]]}}, "values": {"formation_energy_eV_per_atom": -0.242, "energy_above_hull_meV_per_atom": 205, "cohesive_energy_eV_per_atom": 4.7, "band_gap_eV": 2.73, "gap_is_direct": false, "least_direct_gap_eV": 2.8, "density_g_per_cm3": 1.39, "volume_Å3_per_atom": 8.48, "magnetic_order": "none", "covalent_groups_of_non_metals_per_formula_unit": {"C19H25NO6": 1, "C2H3N": 1}, "dimensions_of_bonding": 0, "is_polar": true, "nearest_neighbours_Å": {"H–O": 0.97, "C–H": 1.08, "C–N": 1.16, "C–O": 1.23, "C–C": 1.35}, "neighbours": {"C1, C4, C5, C6 and C21": "1 H at 1.10 Å, 1 O at 1.41 to 1.44 Å and 2 C at 1.51 to 1.53 Å", "C2": "1 O at 1.23 Å and 2 C at 1.46 and 1.50 Å", "C3, C16 and C20": "2 H at 1.09 to 1.10 Å (106 to 107° apart) and 2 C at 1.50 to 1.52 Å (C–C–C 112 to 114°)", "C7 and C11": "1 H at 1.08 Å, 1 N at 1.33 to 1.34 Å and 1 C at 1.39 to 1.40 Å (N–C–C 123 to 124°)", "C8, C10, C14 and C17": "1 H at 1.08 to 1.09 Å and 2 C at 1.35 to 1.46 Å (C–C–C 119 to 126°)", "C9": "1 N at 1.16 Å and 1 C at 1.44 Å (N–C–C 179°)", "C12": "3 C (2 at 1.40 and 1 at 1.46 Å)", "C13 and C19": "3 H at 1.09 Å and 1 C at 1.44 to 1.52 Å", "C15": "2 H at 1.09 and 1.10 Å (110° apart), 1 O at 1.43 Å and 1 C at 1.52 Å (O–C–C 107°)", "C18": "1 H at 1.11 Å, 2 O at 1.41 and 1.42 Å and 1 C at 1.51 Å", "H1, H2, H3, H4, H5, H6, H8, H9, H11, H12, H13, H14, H15, H16, H17, H18, H19, H20, H21, H22, H23, H24, H25, H26, H27 and H28": "1 C at 1.08 to 1.11 Å", "H7": "1 O at 0.97 Å, facing 1 O at 2.13 Å (O–H···O 125°)", "H10": "1 O at 0.99 Å, facing 1 N at 1.88 Å (O–H···N 171°)", "O1, O5 and O6": "2 C at 1.41 to 1.44 Å (111 to 113° apart)", "O2": "1 C at 1.23 Å", "O3 and O4": "1 H at 0.97 to 0.99 Å and 1 C at 1.41 Å", "N1": "1 C at 1.16 Å", "N2": "2 C at 1.33 and 1.34 Å (118° apart)"}, "lowest_mixture_of_other_formulas": [{"formula": "C", "share_of_atoms": 0.325}, {"formula": "NH3·H2O", "space_group": "Pbca", "share_of_atoms": 0.246, "formation_energy_eV_per_atom": -0.675}, {"formula": "CH4", "space_group": "I-43m", "share_of_atoms": 0.219, "formation_energy_eV_per_atom": -0.258, "structure_is_from": "the Materials Project"}, {"formula": "H2O", "space_group": "R-3", "share_of_atoms": 0.21, "formation_energy_eV_per_atom": -1.067, "structure_is_from": "the Materials Project"}], "energy_above_that_mixture_meV_per_atom": 205}, "measured": ["Measured at an unlisted temperature: a = 4.802 Å, b = 9.332 Å, c = 12.640 Å, α = 70.87°, β = 80.91° and γ = 77.06° (Nagarajan et al., Journal of Materials Chemistry, 2009; COD 7200981). The relaxed volume is 7.0% smaller. In the measured cell, the relaxed fractional coordinates put every atom but H within 0.13 Å of its measured place, and every H within 0.36 Å. A measured place of H is often rough, above all where it was found with X-rays, which hardly see H and put it too near the atom that it is bonded to. One C atom's nearest C in the measured crystal lies at 1.40 Å, and in the relaxed one those two lie 1.44 Å apart. Either the calculation or the measurement may be at fault, since published coordinates are often much less sure than the cell."], "notes_on_the_results": {"notes": ["DFT reaches this structure both by itself and after a learned potential has taken the relaxation's first steps. No distortion of lower symmetry was looked for, except any that an order of spins or orbitals brings, so the crystal may be unstable against one.", "Its volume ends 7% smaller than in the measured structure from which it began. The calculation leaves out thermal and zero-point expansion.", "The strongest bonds, judged by their lengths, form separate C₁₉H₂₅O₆N and C₂H₃N groups, and the shortest contact between those is H–N at 1.88 Å. That joins two of one kind of part, and not parts of different kinds. Between atoms other than H it is O–O at 2.80 Å.", "No moments survive from a start with parallel spins.", "The band gap is indirect, from the zone-boundary point k = (0.5, 0, 0.5) to the zone-boundary point k = (0, 0, 0.5). The least direct gap lies at the zone-boundary point k = (0.5, 0.5, 0.5). Here k is in the reciprocal axes of the conventional cell."]}, "run_times": {"relaxation_and_ground_state": ["The learned potential PET-MAD, first guess at the structure, which DFT may not use (57 atoms): 57 s on 4 vCPUs (AMD EPYC).", "r²SCAN+rVV10 single point, 2 runs (57 atoms, 24 k-points, spin-polarised): 24 to 27 s each on 16 vCPUs (AMD EPYC).", "r²SCAN+rVV10 relaxation, 3 runs (57 atoms): from 37 s (96 k-points, 2 steps) to 41 s (16 k-points, 14 steps) on 16 vCPUs (AMD EPYC), summing to 1.9 min.", "r²SCAN+rVV10 single point with band energies, 3 runs (57 atoms, 24 k-points): from 14 s (bands at 15 k-points) to 60 s (bands at 126 k-points) on 16 vCPUs (AMD EPYC), summing to 1.8 min.", "Together these used 77 vCPU-minutes."]}}